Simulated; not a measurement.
{"formula": "C14H7N4O12Rb", "space_group": "P-1", "property": "electric field gradients and quadrupole couplings", "method": {"name": "r²SCAN+rVV10", "program": "dft", "known_error": "In our tests on 74 crystals, 83 quadrupole couplings of various elements lay typically 10% from the measured ones, and within 25% four times in five, though small ones can be far off."}, "notes": ["The gradients are for atoms at rest. Vzz is the tensor's principal value of largest size. A coupling is the size of eQVzz/h, for the isotope's tabulated quadrupole moment Q (Stone, IAEA, INDC(NDS)-0833, 2021). A site's number counts its element's sites in the structure's order.", "Our tests had no ²H, and no ¹⁴N in a molecule. Where water or a CH₃, NH₃ or NH₄ group turns, a measured coupling is an average, and can be far smaller.", "The remaining notes are on the crystal's structure and ground state.", "The gap in r²SCAN+rVV10 is typically 20 to 30% too narrow, by our tests."], "caution": "Some of these results are doubtful; see the notes after them.", "values": {"sites": {"Rb": {"Vzz_1e21_V_per_m2": 3.61, "asymmetry": 0.44, "isotope": "87Rb", "quadrupole_coupling_size_MHz": 11.6, "highest_NQR_line_MHz": 6.01}, "C1": {"Vzz_1e21_V_per_m2": 3.57, "asymmetry": 0.24}, "C2": {"Vzz_1e21_V_per_m2": 4.06, "asymmetry": 0.23}, "C3": {"Vzz_1e21_V_per_m2": 2.63, "asymmetry": 0.11}, "C4": {"Vzz_1e21_V_per_m2": -2.9, "asymmetry": 0.72}, "C5": {"Vzz_1e21_V_per_m2": 4.12, "asymmetry": 0.25}, "C6": {"Vzz_1e21_V_per_m2": 3.83, "asymmetry": 0.34}, "C7": {"Vzz_1e21_V_per_m2": 3.56, "asymmetry": 0.61}, "C8": {"Vzz_1e21_V_per_m2": -2.89, "asymmetry": 0.79}, "C9": {"Vzz_1e21_V_per_m2": 3.88, "asymmetry": 0.26}, "C10": {"Vzz_1e21_V_per_m2": -2.87, "asymmetry": 0.69}, "C11": {"Vzz_1e21_V_per_m2": 4.03, "asymmetry": 0.24}, "C12": {"Vzz_1e21_V_per_m2": 2.36, "asymmetry": 0.24}, "C13": {"Vzz_1e21_V_per_m2": 3.9, "asymmetry": 0.22}, "C14": {"Vzz_1e21_V_per_m2": -2.86, "asymmetry": 0.72}, "O1": {"Vzz_1e21_V_per_m2": -13.9, "asymmetry": 0.3, "isotope": "17O", "quadrupole_coupling_size_MHz": 8.6, "highest_NQR_line_MHz": 2.54}, "O2": {"Vzz_1e21_V_per_m2": -22.3, "asymmetry": 0.63, "isotope": "17O", "quadrupole_coupling_size_MHz": 13.8, "highest_NQR_line_MHz": 3.88}, "O3": {"Vzz_1e21_V_per_m2": -22.2, "asymmetry": 0.68, "isotope": "17O", "quadrupole_coupling_size_MHz": 13.7, "highest_NQR_line_MHz": 3.82}, "O4": {"Vzz_1e21_V_per_m2": -11.1, "asymmetry": 0.86, "isotope": "17O", "quadrupole_coupling_size_MHz": 6.89, "highest_NQR_line_MHz": 1.87}, "O5": {"Vzz_1e21_V_per_m2": -22.2, "asymmetry": 0.66, "isotope": "17O", "quadrupole_coupling_size_MHz": 13.7, "highest_NQR_line_MHz": 3.84}, "O6": {"Vzz_1e21_V_per_m2": -14.4, "asymmetry": 0.15, "isotope": "17O", "quadrupole_coupling_size_MHz": 8.92, "highest_NQR_line_MHz": 2.67}, "O7": {"Vzz_1e21_V_per_m2": -22.2, "asymmetry": 0.64, "isotope": "17O", "quadrupole_coupling_size_MHz": 13.7, "highest_NQR_line_MHz": 3.86}, "O8": {"Vzz_1e21_V_per_m2": 11.8, "asymmetry": 0.17, "isotope": "17O", "quadrupole_coupling_size_MHz": 7.29, "highest_NQR_line_MHz": 2.17}, "O9": {"Vzz_1e21_V_per_m2": -22.4, "asymmetry": 0.64, "isotope": "17O", "quadrupole_coupling_size_MHz": 13.9, "highest_NQR_line_MHz": 3.89}, "O10": {"Vzz_1e21_V_per_m2": -22.3, "asymmetry": 0.63, "isotope": "17O", "quadrupole_coupling_size_MHz": 13.8, "highest_NQR_line_MHz": 3.89}, "O11": {"Vzz_1e21_V_per_m2": -22.0, "asymmetry": 0.69, "isotope": "17O", "quadrupole_coupling_size_MHz": 13.6, "highest_NQR_line_MHz": 3.79}, "O12": {"Vzz_1e21_V_per_m2": -22.5, "asymmetry": 0.62, "isotope": "17O", "quadrupole_coupling_size_MHz": 13.9, "highest_NQR_line_MHz": 3.91}, "N1": {"Vzz_1e21_V_per_m2": -2.41, "asymmetry": 0.01, "Vzz_axis": "at 61° to its shortest bond (to O)", "isotope": "14N", "quadrupole_coupling_size_MHz": 1.19, "highest_NQR_line_MHz": 0.896}, "N2": {"Vzz_1e21_V_per_m2": -2.35, "asymmetry": 0.04, "Vzz_axis": "at 61° to its shortest bond (to O)", "isotope": "14N", "quadrupole_coupling_size_MHz": 1.16, "highest_NQR_line_MHz": 0.883}, "N3": {"Vzz_1e21_V_per_m2": -2.45, "asymmetry": 0.03, "Vzz_axis": "at 61° to its shortest bond (to O)", "isotope": "14N", "quadrupole_coupling_size_MHz": 1.21, "highest_NQR_line_MHz": 0.915}, "N4": {"Vzz_1e21_V_per_m2": -2.33, "asymmetry": 0.04, "Vzz_axis": "at 62° to its shortest bond (to O)", "isotope": "14N", "quadrupole_coupling_size_MHz": 1.15, "highest_NQR_line_MHz": 0.877}, "H1": {"Vzz_1e21_V_per_m2": 2.82, "asymmetry": 0.01, "isotope": "2H", "quadrupole_coupling_size_MHz": 0.195, "highest_NQR_line_MHz": 0.147}, "H2": {"Vzz_1e21_V_per_m2": 0.91, "asymmetry": 0.13, "isotope": "2H", "quadrupole_coupling_size_MHz": 0.063, "highest_NQR_line_MHz": 0.049}, "H3": {"Vzz_1e21_V_per_m2": 2.87, "asymmetry": 0.01, "isotope": "2H", "quadrupole_coupling_size_MHz": 0.198, "highest_NQR_line_MHz": 0.149}, "H4": {"Vzz_1e21_V_per_m2": 2.9, "asymmetry": 0.02, "isotope": "2H", "quadrupole_coupling_size_MHz": 0.2, "highest_NQR_line_MHz": 0.151}, "H5": {"Vzz_1e21_V_per_m2": 2.78, "asymmetry": 0.03, "isotope": "2H", "quadrupole_coupling_size_MHz": 0.192, "highest_NQR_line_MHz": 0.145}, "H6": {"Vzz_1e21_V_per_m2": 2.84, "asymmetry": 0.02, "isotope": "2H", "quadrupole_coupling_size_MHz": 0.196, "highest_NQR_line_MHz": 0.148}, "H7": {"Vzz_1e21_V_per_m2": 2.88, "asymmetry": 0.02, "isotope": "2H", "quadrupole_coupling_size_MHz": 0.199, "highest_NQR_line_MHz": 0.15}}}, "structure": {"cell": {"a": 9.187, "b": 9.38, "c": 11.234, "alpha": 69.32, "beta": 84.05, "gamma": 69.27}, "sites": [["Rb", "2i", 0.0967, 0.2364, 0.1334], ["C", "2i", 0.021, 0.4177, 0.7836], ["C", "2i", 0.0407, 0.3022, 0.6096], ["C", "2i", 0.1108, 0.3062, 0.7118], ["C", "2i", 0.1204, 0.1884, 0.5524], ["C", "2i", 0.2614, 0.2016, 0.7512], ["C", "2i", 0.2689, 0.0795, 0.5911], ["C", "2i", 0.2884, 0.5373, 0.9766], ["C", "2i", 0.3373, 0.0908, 0.69], ["C", "2i", 0.3686, 0.6209, 0.2817], ["C", "2i", 0.3705, 0.7196, 0.1574], ["C", "2i", 0.4005, 0.582, 0.76], ["C", "2i", 0.4022, 0.4783, 0.8848], ["C", "2i", 0.4846, 0.675, 0.0738], ["C", "2i", 0.4857, 0.4711, 0.3207], ["O", "2i", 0.0871, 0.423, 0.8722], ["O", "2i", 0.0798, 0.714, 0.595], ["O", "2i", 0.1106, 0.0671, 0.4086], ["O", "2i", 0.1213, 0.5027, 0.252], ["O", "2i", 0.1333, 0.8989, 0.1833], ["O", "2i", 0.2036, 0.6792, 0.9482], ["O", "2i", 0.2517, 0.9694, 0.0068], ["O", "2i", 0.2961, 0.4257, 0.0877], ["O", "2i", 0.3744, 0.4162, 0.5172], ["O", "2i", 0.4096, 0.7624, 0.5076], ["O", "2i", 0.4398, 1.0024, 0.1871], ["O", "2i", 0.44, 0.1176, 0.3233], ["N", "2i", 0.0447, 0.1803, 0.448], ["N", "2i", 0.243, 0.8735, 0.1122], ["N", "2i", 0.497, 0.9825, 0.729], ["N", "2i", 0.4836, 0.3669, 0.4525], ["H", "2i", 0.075, 0.6141, 0.4238], ["H", "2i", 0.2153, 0.4673, 0.1563], ["H", "2i", 0.3173, 0.2059, 0.8292], ["H", "2i", 0.2804, 0.6596, 0.3457], ["H", "2i", 0.3285, -0.0085, 0.5455], ["H", "2i", 0.3121, 0.7008, 0.7274], ["H", "2i", 0.482, 0.756, 0.9772]], "relaxed_in": "r²SCAN+rVV10", "starting_structure": "a measured one from the Crystallography Open Database"}, "ground_state": {"method": "r²SCAN+rVV10", "program": "dft", "energy_above_hull_meV_per_atom": 505, "magnetic_order": "none"}, "notes_on_the_results": {"notes": ["By Löwdin's projections, N1's p orbital along the axis of Vzz holds 1.13 electrons, and the two across it 1.05 each on average; N2's p orbital along the axis of Vzz holds 1.13 electrons, and the two across it 1.05 each on average; N3's p orbital along the axis of Vzz holds 1.13 electrons, and the two across it 1.05 each on average. These counts move charge from anions to cations, so they compare only between sites with like neighbours, and to about 0.03 electron. In our tests an imbalance of under 0.2 electron followed the gradient poorly.", "Where the asymmetry is near 1, Vzz's sign and axis say little.", "The remaining notes are on the crystal's structure and ground state.", "Its volume ends 8% smaller than in the measured structure from which it began. The calculation leaves out thermal and zero-point expansion."]}, "run_times": {"this_property": ["r²SCAN+rVV10 single point with electric field gradients (76 atoms, 48 k-points): 52 s on 16 vCPUs (AMD EPYC).", "r²SCAN+rVV10 single point (76 atoms, 48 k-points): 75 s on 16 vCPUs (AMD EPYC).", "Together these used 34 vCPU-minutes."]}}